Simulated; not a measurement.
{"formula": "MgRuCuZn", "space_group": "Pmmm", "property": "electric field gradients and quadrupole couplings", "method": {"name": "r²SCAN", "program": "dft", "known_error": "In our tests on 74 crystals, 83 quadrupole couplings of various elements lay typically 10% from the measured ones, and within 25% four times in five, though small ones can be far off."}, "notes": ["The gradients are for atoms at rest. Vzz is the tensor's principal value of largest size. A coupling is the size of eQVzz/h, for the isotope's tabulated quadrupole moment Q (Stone, IAEA, INDC(NDS)-0833, 2021)."], "caution": "Some of these results are doubtful; see the notes after them.", "structure": {"cell": {"a": 3.388, "b": 3.979, "c": 4.062}, "sites": [["Mg", "1a", 0, 0, 0], ["Ru", "1d", 0.5, 0, 0.5], ["Cu", "1f", 0.5, 0.5, 0], ["Zn", "1g", 0, 0.5, 0.5]], "relaxed_in": "r²SCAN", "starting_structure": "a calculated one from the Alexandria database"}, "values": {"sites": {"Mg": {"Vzz_1e21_V_per_m2": 1.93, "asymmetry": 0.07, "isotope": "25Mg", "quadrupole_coupling_size_MHz": 9.29, "highest_NQR_line_MHz": 2.78}, "Ru": {"Vzz_1e21_V_per_m2": 1.53, "asymmetry": 0.85, "isotope": "101Ru", "quadrupole_coupling_size_MHz": 17.0, "highest_NQR_line_MHz": 4.6}, "Cu": {"Vzz_1e21_V_per_m2": 6.38, "asymmetry": 0.11, "Vzz_axis": "along a", "isotope": "63Cu", "quadrupole_coupling_size_MHz": 33.9, "highest_NQR_line_MHz": 17.0}, "Zn": {"Vzz_1e21_V_per_m2": 5.95, "asymmetry": 0.53, "isotope": "67Zn", "quadrupole_coupling_size_MHz": 17.6, "highest_NQR_line_MHz": 5.02}}}, "ground_state": {"method": "r²SCAN", "program": "dft", "energy_above_hull_meV_per_atom": 70, "magnetic_order": "none"}, "notes_on_the_results": {"notes": ["By Löwdin's projections, Cu's d orbitals hold 9.82 electrons, and dxy + dx²−y² − (dxz + dyz)/2 − dz² is −0.03, with z along the axis of Vzz. These counts move charge from anions to cations, so they compare only between sites with like neighbours, and to about 0.03 electron. A positive imbalance makes Vzz more positive, but uneven p orbitals, which aren't counted, often outweigh it.", "At Mg, Ru and Zn, a coarser mesh of k-points may change the gradient by up to a quarter, or by 0.04 × 10²¹ V/m² where it is small.", "Where the asymmetry is near 1, Vzz's sign and axis say little."]}, "run_times": {"this_property": ["r²SCAN single point with electric field gradients, 2 runs (4 atoms): 22 s (6,720 k-points) and 26 s (18,240 k-points) on 16 vCPUs (Intel Xeon).", "r²SCAN single point (4 atoms, 3,696 k-points): 55 s on 4 vCPUs (Intel Xeon).", "Together these used 16 vCPU-minutes."]}}